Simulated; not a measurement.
{"formula": "Rb4Au2O", "space_group": "I4/mmm", "property": "elastic stiffness", "method": {"name": "r²SCAN, from the stresses under strains of about 1% with the atoms relaxed, at 0 K", "program": "dft", "known_error": "In our tests of r²SCAN on semiconductors and insulators without moments, the bulk modulus was typically 6% from the measured one (167 crystals), and the shear modulus 4%, mostly too high (57)."}, "notes": ["The constants are the independent ones, in Voigt's notation, with x along a and y in the plane of a and b.", "The first three moduli are a polycrystal's, as Hill's means of Reuss's and Voigt's bounds, and they give the sound speeds and the Debye temperature. The hydrostatic bulk modulus is a single crystal's, in the limit of zero pressure. The minimum conductivity is Cahill's estimate of what vibrations alone would carry in the same solid fully disordered, at high temperature, and isn't the crystal's.", "An elastically stable crystal can still have unstable vibrations.", "The values leave out spin–orbit coupling.", "The remaining notes are on the crystal's structure and ground state.", "In an intermetallic compound, boride, carbide or silicide of a transition metal, the gap in r²SCAN can be too wide as well as too narrow."], "caution": "Some of these results are doubtful; see the notes after them.", "structure": {"cell": {"a": 5.478, "c": 17.281}, "sites": [["Rb", "4c", 0, 0.5, 0], ["Rb", "4e", 0, 0, 0.1553], ["Au", "4e", 0, 0, 0.3589], ["O", "2a", 0, 0, 0]], "relaxed_in": "r²SCAN", "starting_structure": "a calculated one, made by putting other elements into a structure from the Materials Project or the Crystallography Open Database and relaxing it with the learned potential PET-OMat"}, "values": {"bulk_modulus_GPa": 14.0, "shear_modulus_GPa": 6.1, "young_modulus_GPa": 15.9, "poisson_ratio": 0.31, "elastically_stable": true, "elastic_constants_GPa": {"C11": 31.2, "C12": 4.0, "C13": 7.1, "C33": 27.4, "C44": 3.2, "C66": 5.3}, "density_g_per_cm3": 4.82, "hydrostatic_bulk_modulus_GPa": 14.0, "bulk_modulus_bounds_GPa": [14.0, 14.0], "shear_modulus_bounds_GPa": [5.0, 7.1], "universal_anisotropy_index": 2.1, "bulk_over_shear_modulus": 2.31, "young_moduli_along_x_y_z_GPa": [29.2, 29.2, 24.5], "linear_compressibilities_along_x_y_z_per_TPa": [23.5, 23.5, 24.3], "longitudinal_sound_speed_km_per_s": 2.14, "transverse_sound_speed_km_per_s": 1.12, "mean_sound_speed_km_per_s": 1.26, "debye_temperature_K": 112, "minimum_lattice_thermal_conductivity_W_per_m_K": 0.22}, "ground_state": {"method": "r²SCAN", "program": "dft", "energy_above_hull_meV_per_atom": 24, "magnetic_order": "none"}, "notes_on_the_results": {"notes": ["The crystal is so anisotropic that its polycrystal's shear modulus, and what follows from that, is only a rough guide."]}, "run_times": {"this_property": ["r²SCAN relaxation in a fixed cell for the elastic constants, 5 runs (7 atoms, 243 k-points): from 4 s (1 step) to 14 s (3 steps) on 16 vCPUs, summing to 53 s.", "r²SCAN single point for the elastic constants (7 atoms, 243 k-points): 14 s on 4 vCPUs (Intel Xeon).", "Together these used 15 vCPU-minutes."]}}